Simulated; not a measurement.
{"formula": "ZnGa2S4", "space_group": "I-4", "property": "effective masses", "method": {"name": "r²SCAN without spin–orbit coupling or phonons, as the bare bands' conductivity masses, averaged over each edge's carriers at 300 K", "program": "The DFT code and BoltzTraP2 26.3.1", "known_error": "In our tests against HSE06 with spin–orbit coupling, r²SCAN's mean masses were 8% off for the electrons of 12 semiconductors and 13% off for the holes of nine, which were mostly too light."}, "notes": ["A carrier's mass is the harmonic mean over directions.", "The distance to the next band is the least at one k-point, among the states within 0.1 eV of the edge.", "Spin–orbit coupling splits a degenerate valence top, and can make the holes' density-of-states mass lighter.", "The remaining notes are on the crystal's structure and ground state.", "The gap in r²SCAN is typically 20 to 30% too narrow, by our tests."], "values": {"electron_mass_mₑ": 0.26, "electron_masses_by_direction_mₑ": {"in the ab plane": 0.25, "along c": 0.29}, "electron_density_of_states_mass_mₑ": 0.25, "effective_density_of_conduction_states_at_300_K_per_cm3": 3.2e+18, "conduction_bottom_at": "Γ", "distance_to_the_next_conduction_band_eV": 0.7, "hole_mass_mₑ": 1.0, "hole_masses_by_direction_mₑ": {"in the ab plane": 1.0, "along c": 1.0}, "hole_density_of_states_mass_mₑ": 3.7, "effective_density_of_valence_states_at_300_K_per_cm3": 1.8e+20, "valence_top_at": "Γ", "distance_to_the_next_valence_band_eV": 0.0}, "structure": {"cell": {"a": 5.312, "c": 10.394}, "sites": [["Zn", "2a", 0, 0, 0], ["Ga", "2b", 0, 0, 0.5], ["Ga", "2c", 0, 0.5, 0.25], ["S", "8g", 0.241, 0.2503, 0.6301]], "relaxed_in": "r²SCAN", "starting_structure": "a calculated one from the Materials Project"}, "ground_state": {"method": "r²SCAN", "program": "dft", "energy_above_hull_meV_per_atom": 0, "magnetic_order": "none"}, "notes_on_the_results": {"notes": ["Three bands meet at the valence top."]}, "run_times": {"this_property": ["r²SCAN single point with band energies, 2 runs (7 atoms, 75 k-points): 6 s (bands at 67 k-points) and 17 s (bands at 105 k-points) on 4 vCPUs.", "r²SCAN single point with band energies, 4 runs (7 atoms, 75 k-points): from 5 s (bands at 264 k-points) to 10 s (bands at 320 k-points) on 16 vCPUs (AMD EPYC), summing to 33 s.", "BoltzTraP2, band interpolation and Boltzmann transport (7 atoms, 4 bands, 699 irreducible k-points): 31 s on 4 vCPUs (Intel Xeon).", "Together these used 12 vCPU-minutes."]}}